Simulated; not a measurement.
{"formula": "C20H24Cl2N8Ru", "space_group": "I4", "property": "relaxed structure and formation energy", "method": {"name": "r²SCAN+rVV10", "program": "dft", "known_error": "On molecular and organic crystals with hydrogen in our tests, none with a Hubbard U, it put 14 formation energies 0.1 eV per atom below their measured enthalpies, and made volumes 5% too small, on average. Its competing phases and elements may have used any of our builds. Put on one zero, their energies agreed within 0.13 meV per atom in nine of ten, but about one magnetic run in fifty ended in another state."}, "notes": ["The hull is built from a list of measured and predicted phases of these elements, in the same method. Most of those were relaxed by a learned potential and then loosely by DFT, which in a few left the potential's cell as it was.", "In our tests the cohesive energies of 22 transition metals missed by 0.4 eV per atom on average, and a compound carries its elements' errors in proportion.", "The formation energy leaves out zero-point energy, which matters with so much hydrogen.", "The cohesive energy is relative to free atoms, and not to free molecules.", "An organic compound can lie far above the hull and still keep, since its bonds change only over high barriers.", "The groups are judged by their atoms' distances, and leave out bonds to metals.", "A label such as C1 counts that element's sites, in the structure's order.", "The formation energy is relative to hcp Ru, graphite, N₂ molecules, H₂ molecules and Cl₂ molecules.", "Our list of phases has no other structure of this formula, so none was compared."], "caution": "Some of these results are doubtful; see the notes after them.", "values": {"formation_energy_eV_per_atom": -0.103, "energy_above_hull_meV_per_atom": 194, "cohesive_energy_eV_per_atom": 4.79, "band_gap_eV": 1.93, "gap_is_direct": true, "least_direct_gap_eV": 1.93, "density_g_per_cm3": 1.67, "volume_Å3_per_atom": 9.93, "magnetic_order": "none", "covalent_groups_of_non_metals_per_formula_unit": {"C5H6N2": 4}, "dimensions_of_bonding": 0, "is_polar": true, "nearest_neighbours_Å": {"C–H": 1.08, "C–N": 1.32, "Ru–N": 2.05, "Ru–Cl": 2.37}, "neighbours": {"Ru": "4 N at 2.05 Å and 2 Cl at 2.37 and 2.41 Å [RuN₄Cl₂ octahedron]", "C1": "3 H (2 at 1.09 and 1 at 1.10 Å) and 1 C at 1.49 Å", "C2": "1 H at 1.08 Å and 2 N at 1.32 and 1.35 Å (N–C–N 127°)", "C3": "1 N at 1.34 Å and 2 C at 1.40 and 1.49 Å", "C4": "1 H at 1.08 Å, 1 N at 1.35 Å and 1 C at 1.38 Å (N–C–C 121°)", "C5": "1 H at 1.08 Å and 2 C at 1.38 and 1.40 Å (C–C–C 119°)", "N1": "2 C at 1.35 Å (116° apart) and 1 Ru at 2.05 Å", "N2": "2 C at 1.32 and 1.34 Å (118° apart)", "H1, H2, H3, H4, H5 and H6": "1 C at 1.08 to 1.10 Å", "Cl1 and Cl2": "1 Ru at 2.37 to 2.41 Å"}, "lowest_mixture_of_other_formulas": [{"formula": "NH3", "space_group": "P2_13", "share_of_atoms": 0.364, "formation_energy_eV_per_atom": -0.365, "structure_is_from": "the Materials Project"}, {"formula": "C", "share_of_atoms": 0.354}, {"formula": "NH4Cl", "space_group": "P-43m", "share_of_atoms": 0.218, "formation_energy_eV_per_atom": -0.706, "structure_is_from": "the Materials Project"}, {"formula": "C3H6N6", "space_group": "P2_1/c", "share_of_atoms": 0.045, "formation_energy_eV_per_atom": -0.23}, {"formula": "Ru", "share_of_atoms": 0.018}], "energy_above_that_mixture_meV_per_atom": 194}, "structure": {"cell": {"a": 11.427, "c": 8.367}, "sites": [["Ru", "2a", 0, 0, -0.0042], ["C", "8c", 0.0089, 0.2923, 0.5192], ["C", "8c", 0.0378, 0.2468, 0.097], ["C", "8c", 0.1148, 0.6677, 0.513], ["C", "8c", 0.1681, 0.1923, 0.9034], ["C", "8c", 0.1974, 0.7168, 0.4098], ["N", "8c", 0.0764, 0.1626, -0.0031], ["N", "8c", 0.0785, 0.3543, 0.1086], ["H", "8c", 0.0164, 0.1986, 0.4962], ["H", "8c", 0.0328, 0.7787, 0.1758], ["H", "8c", 0.0582, 0.3393, 0.427], ["H", "8c", 0.0476, 0.3143, 0.6344], ["H", "8c", 0.125, 0.8002, 0.8231], ["H", "8c", 0.1761, 0.7924, 0.337], ["Cl", "2a", 0, 0, 0.2833], ["Cl", "2a", 0, 0, 0.7123]], "relaxed_in": "r²SCAN+rVV10", "before_relaxation": {"source": "a measured one from the Crystallography Open Database", "space_group": "I4", "cell": {"a": 11.295, "c": 9.2}, "sites": [["Ru", "2a", 0, 0, 0], ["C", "8c", 0.0139, 0.2803, 0.517], ["C", "8c", 0.0367, 0.2521, 0.0975], ["C", "8c", 0.1076, 0.6682, 0.5093], ["C", "8c", 0.1559, 0.205, 0.9086], ["C", "8c", 0.1873, 0.7042, 0.4083], ["N", "8c", 0.0712, 0.1701, 0.0017], ["N", "8c", 0.0815, 0.3626, 0.1069], ["H", "8c", 0.0085, 0.1966, 0.5338], ["H", "8c", 0.0228, 0.7685, 0.1627], ["H", "8c", 0.0546, 0.2945, 0.427], ["H", "8c", 0.0569, 0.3167, 0.5952], ["H", "8c", 0.1506, 0.8174, 0.8401], ["H", "8c", 0.1671, 0.7614, 0.34], ["Cl", "2a", 0, 0, 0.261], ["Cl", "2a", 0, 0, 0.7393]]}}, "measured": ["Measured at an unlisted temperature: a = 11.295 Å and c = 9.200 Å (Bellucci and Cini, Acta Crystallographica C, 2001; COD 2012217). The relaxed volume is 6.9% smaller. In the measured cell, the relaxed fractional coordinates put every atom but H within 0.25 Å of its measured place, and every H within 0.51 Å. A measured place of H is often rough, above all where it was found with X-rays, which hardly see H and put it too near the atom that it is bonded to."], "notes_on_the_results": {"notes": ["DFT reaches this structure both by itself and after a learned potential has taken the relaxation's first steps. No distortion of lower symmetry was looked for, except any that an order of spins or orbitals brings, so the crystal may be unstable against one.", "Its volume ends 7% smaller and its cell's c ends 9% shorter than in the measured structure from which it began. The calculation leaves out thermal and zero-point expansion.", "The strongest bonds, judged by their lengths, form separate RuC₂₀N₈H₂₄Cl₂ groups, and the shortest contact between those is H–H at 2.13 Å. Between atoms other than H it is C–C at 3.44 Å.", "No moments survive from a start with parallel spins.", "The band gap is direct, at the zone-boundary point k = (0.5, 0.5, 0). Here k is in the reciprocal axes of the conventional cell.", "In our tests on crystals of molecules, so narrow a gap in r²SCAN+rVV10 was typically 25 to 40% narrower than HSE06's."]}, "run_times": {"relaxation_and_ground_state": ["The learned potential PET-MAD, first guess at the structure, which DFT may not use (55 atoms): 39 s on 4 vCPUs (AMD EPYC).", "r²SCAN+rVV10 single point, 2 runs (55 atoms, 3×3×3 k-mesh, spin-polarised): 14 to 18 s each on 16 vCPUs (AMD EPYC).", "r²SCAN+rVV10 relaxation, 5 runs (55 atoms): from 8 s (3×3×3 k-mesh, 2 steps) to 38 s (3×3×3 k-mesh, 14 steps) on 16 vCPUs (AMD EPYC), summing to 96 s.", "r²SCAN+rVV10 single point with band energies, 2 runs (55 atoms, 3×3×3 k-mesh): 16 s (bands at 27 k-points) and 34 s (bands at 6 k-points) on 16 vCPUs.", "Together these used 50 vCPU-minutes."]}}